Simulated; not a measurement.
{"formula": "Pd2AgSb", "space_group": "Fm-3m", "property": "Bader charges", "method": {"name": "r²SCAN, with Bader's analysis of the density", "program": "our DFT code", "known_error": "In our tests on over 100 crystals, our DFT code's and VASP's mean charges of an element differed by 0.01 e in the median, and by about 0.3 e at most, in perchlorates, where our DFT code's match a calculation with all the electrons."}, "notes": ["A Bader charge is not an oxidation state: in a salt it's usually smaller, and in an alloy it also counts how the atoms share the space.", "Our own script averages the atoms' charges, and gives any maximum of the density on a bond between two like atoms of a non-metal or metalloid to those atoms.", "Electrons between the atoms, as in an electride, count as an atom's unless the density has a maximum there.", "The values leave out spin–orbit coupling."], "values": {"mean_charges_e": {"Pd": -0.26, "Ag": 0.11, "Sb": 0.42}, "mean_basin_volumes_Å3": {"Pd": 16.9, "Ag": 15.8, "Sb": 19.0}}, "structure": {"cell": {"a": 6.496}, "sites": [["Pd", "8c", 0.25, 0.25, 0.25], ["Ag", "4a", 0, 0, 0], ["Sb", "4b", 0.5, 0.5, 0.5]], "relaxed_in": "r²SCAN", "starting_structure": "a calculated one from the Alexandria database"}, "ground_state": {"method": "r²SCAN", "program": "our DFT code", "energy_above_hull_meV_per_atom": 43, "magnetic_order": "none"}, "run_times": {"this_property": ["Our DFT code, r²SCAN single point with Bader charges (4 atoms, 15×15×15 k-mesh): 10 s on 4 vCPUs (AMD EPYC)."]}}